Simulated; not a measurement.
{"capacitor": "A film of polar (Pca2₁) Hf₀.₅Zr₀.₅O₂ (001), 8 cation planes thick, at the polar bulk's lattice, between Mo-ended MoN(0001) electrodes", "model": "It's a periodic stack at 0 K, which starts as one domain with abrupt, coherent interfaces, though the search may move their outermost anions. One slab of the electrode joins the film's top to the next image's bottom, which shorts the capacitor. The cell's area is 26.4 Å², each plane has 2 of the film's cations, and the electrodes are strained onto it. The alloy is one ordered arrangement, with the same composition in every layer, so its gap can differ from a random alloy's. Unless a change is named, the film starts stoichiometric, with each face ending in half of a plane of O, one for each outermost cation. Polarisation is counted from the cubic fluorite's, with every O kept between its two planes of cations.", "method": "Plane-wave PAW DFT in VASP 6.6.1 at 520 eV, with 6 irreducible k-points, Gaussian smearing of 0.15 eV and no spin. For each face the learned potential PET-MAD proposed structures, from a basin-hopping search of the registry and the outermost atoms' places, at one orientation of the electrode. Where it found several low ones, they were ranked by three DFT steps each, in a film of 6 cation planes whose middle was held as in the bulk. The whole stack's atoms and its third cell vector were then relaxed in r²SCAN+rVV10, with PET-MAD proposing the steps. Every other method is a single point on that structure. A barrier is the distance from the Fermi level to the film's band edge, extrapolated to its outermost cations along the straight line of the electrostatic potential at its middle's atoms, whose slope is the field. In a polar (001) fluorite that line is fitted with a tail from each face, which falls to 31% a plane, so its field is the one that the middle would have without the faces' distortions. r²SCAN+rVV10's edges are those of a crystal that repeats the film's middle, on a Γ-centred mesh and without spin–orbit coupling. Each other method's edges are those, moved by its difference from r²SCAN+rVV10 in the bulk. r²SCAN+rVV10, PBEsol, LDA and RPBE, whose gaps are too small, are each self-consistent in the whole stack, as is TASK, whose gap is wider. The values with HSE06's edges keep r²SCAN+rVV10's potential and Fermi level in the stack. The polarisation is the Berry phase of the crystal that repeats the middle, and the displacement field adds the electrons' response to the film's field, by PBEsol's optical permittivity. A layer's offset is null where it lacks a fifth or more of the bulk's anions. A contact is a pair within 1.2 times the sum of its covalent radii, and isn't a bond where anions lie between two metals.", "known_errors": "These ideal interfaces miss our marks against measured ones, which are rough, oxidised and full of defects. Our 52 barriers with HSE06's edges are a mean of 0.6 eV (28%) off, counting three that we couldn't calculate as wholly wrong, and their changes between electrodes 0.47 eV (94%), with 71% of signs right. In GaN the Fermi level always came out too near the valence band, by up to 1.2 eV. In our own tests, HSE06 in the whole stack differed from its edges alone by a mean of 0.15 eV, and by up to 0.7 (25%). An electrode twice as thick moved two stacks' barriers by up to 0.07 eV (3%), and Quantum ESPRESSO matched VASP's PBEsol barriers to a mean of 0.01 eV (under 1%). The barriers' changes on switching also miss our mark. Eight are a mean of 0.7 eV (130%) from measured ones, which is worse than guessing no change. SrRuO₃'s screening length on BaTiO₃ is 2.1 and 3.4 times two measured ones. An electrode twice as thick moved two stacks' changes by 0.05 eV (14 and 10%). Faces of nearly the same energy can have very different barriers, and the search can miss a lower one. Between HfO₂, Hf₀.₅Zr₀.₅O₂ and ZrO₂ on one electrode, beyond the usual shift between those films, 30% of the barriers differed by over 0.25 eV (14% of their mean), and the worst by 2.5 eV, which can reverse the change on switching. So such a difference may come from the face that was found, and not from the film or electrode.", "numerical_checks": "The relaxation took 7 DFT points, and left a largest force of 0.016 eV/Å. With the faces' tails fitted, r²SCAN+rVV10's voltage across the film, as the top's barrier less the bottom's, is 0.96 V, where a plain line gives 0.75. A single point with spin ended with moments of up to 0.29 µB, on Mo, and an energy 0.013 eV a cell lower. A finer k-mesh moves PBEsol's barriers by up to 0.026 eV (0.7% of its gap), and the voltage across the film from 0.915 to 0.893 V (by 2%). Spin moves r²SCAN+rVV10's barriers by up to 0.073 eV (1.6% of its gap), and the voltage across the film from 0.957 to 0.880 V (by 8%).", "doubts": ["The electrode is strained by up to 8.1%."], "the_film's_bulk": {"lattice": "stress-free", "atoms_in_its_cell": 12, "that_cell's_r²SCAN+rVV10_edges_A": [5.245, 5.035, 5.057], "angles_deg": [90.0, 90.0, 90.0], "gaps_eV": {"r²SCAN+rVV10": 4.59, "PBEsol": 4.03, "LDA": 3.97, "RPBE": 4.14, "TASK": 5.33, "HSE06": 5.75}, "the_polar_phase's_r²SCAN+rVV10_polarisation_across_the_film_uC_per_cm2": 54.7, "its_PBEsol_optical_permittivity": 5.22}, "the_electrodes": {"crystal": "NiAs-type MoN", "face": "Mo-ended MoN(0001)", "r²SCAN+rVV10_bulk_a_b_c_A": [2.852, 2.852, 5.681], "principal_strains_to_fit_the_film_percent": [1.9, -8.1], "atomic_planes": 9, "atoms_in_its_first_plane": {"Mo": 4}}, "on_switching": {"about": "The downward state is the upward one inverted. Each polarity has its own lowest interfaces, so these include any change in their bonding or registry, which a real electrode may not follow. The effective screening length is ε₀ times the barrier's change over the displacement field's, and is negative where that bonding outweighs the imperfect screening.", "either_electrode": {"electron_barrier_with_the_polarisation_pointing_away_less_towards_it_eV": {"r²SCAN+rVV10": -0.96, "PBEsol": -0.92, "LDA": -0.91, "RPBE": -0.93, "TASK": -1.02, "the_methods_agree_in_sign": "yes", "PBEsol_on_a_finer_k-mesh": -0.89, "r²SCAN+rVV10_with_spin": -0.88}, "r²SCAN+rVV10_effective_screening_length_A": -0.064}}, "polarised_upwards": {"outcome": "It stays polar, with 115% of the bulk's polarisation across its middle.", "between_the_outermost_cation_planes_A": 17.61, "barriers_at_the_bottom_and_top_eV": {"HSE06's edges on r²SCAN+rVV10's line-up": {"for_electrons": [1.7, 2.66], "for_holes": [4.07, 3.12]}, "r²SCAN+rVV10": {"for_electrons": [1.28, 2.24], "for_holes": [3.34, 2.38]}, "PBEsol": {"for_electrons": [1.03, 1.95], "for_holes": [3.01, 2.1]}, "LDA": {"for_electrons": [0.98, 1.89], "for_holes": [3.02, 2.1]}, "RPBE": {"for_electrons": [1.11, 2.03], "for_holes": [3.06, 2.13]}, "TASK": {"for_electrons": [1.59, 2.61], "for_holes": [3.76, 2.74]}, "PBEsol_on_a_finer_k-mesh": {"for_electrons": [1.06, 1.95], "for_holes": [2.99, 2.09]}, "r²SCAN+rVV10_with_spin": {"for_electrons": [1.28, 2.16], "for_holes": [3.33, 2.45]}}, "upward_field_in_the_film_MV_per_cm": {"r²SCAN+rVV10": 5.4, "PBEsol": 5.2, "LDA": 5.2, "RPBE": 5.3, "TASK": 5.8}, "r²SCAN+rVV10_in_the_middle": {"upward_polarisation_of_its_structure_at_no_field_uC_per_cm2": 63.2, "upward_displacement_field_uC_per_cm2": 65.7, "strain_across_the_film_percent": -0.4}, "r²SCAN+rVV10_cation_planes_from_the_bottom": {"height_A": [0.0, 2.5, 5.03, 7.55, 10.08, 12.59, 15.09, 17.61], "cations'_offset_above_their_layer's_anions_A": [null, 0.32, 0.33, 0.33, 0.33, 0.34, 0.33, null], "that_offset_in_the_bulk_A": [0.29, 0.29, 0.29, 0.29, 0.29, 0.29, 0.29, 0.29], "states_at_the_Fermi_level_per_eV_and_cation": [0.047, 0.0046, 0.00016, 1.3e-05, 4.4e-05, 0.00043, 0.0056, 0.15], "cations'_mean_Bader_charge_e": [2.49, 2.67, 2.67, 2.67, 2.67, 2.67, 2.66, 2.29]}, "r²SCAN+rVV10_interfaces": {"bottom": {"outermost_cations_to_the_electrode's_first_plane_A": 2.91, "that_plane's_buckling_A": 0.05, "outermost_non-metals'_heights_beyond_those_cations_A": {"O": [1.34, 1.36]}, "contacts_from_the_film_to_the_electrode": [{"pair": "O–Mo", "per_nm2": 22.7, "shortest_and_mean_A": [2.16, 2.21]}, {"pair": "Hf–Mo", "per_nm2": 11.4, "shortest_and_mean_A": [2.96, 3.55]}, {"pair": "Zr–Mo", "per_nm2": 11.4, "shortest_and_mean_A": [3.14, 3.31]}], "Bader_charge_of_the_electrode's_nearer_half_e_per_nm2": 3.35, "outermost_non-metals'_mean_Bader_charges_e": {"O": -1.26}, "search": "PET-MAD relaxed 192 structures, and DFT tried 4. In J/m² over the chosen one they had 0.00, 0.02, 0.21, 0.23 in r²SCAN+rVV10, roughly, and 0.00, 0.03, 0.05, 0.12 on PET-MAD."}, "top": {"outermost_cations_to_the_electrode's_first_plane_A": 2.61, "that_plane's_buckling_A": 0.11, "outermost_non-metals'_heights_beyond_those_cations_A": {"O": [0.47, 0.48]}, "contacts_from_the_film_to_the_electrode": [{"pair": "O–Mo", "per_nm2": 7.6, "shortest_and_mean_A": [2.1, 2.11]}, {"pair": "Zr–Mo", "per_nm2": 15.1, "shortest_and_mean_A": [2.88, 3.26]}, {"pair": "Hf–Mo", "per_nm2": 15.1, "shortest_and_mean_A": [2.91, 3.29]}], "Bader_charge_of_the_electrode's_nearer_half_e_per_nm2": -0.4, "outermost_non-metals'_mean_Bader_charges_e": {"O": -1.24}, "search": "PET-MAD relaxed 192 structures, and DFT tried 4. In J/m² over the chosen one they had 0.00, 0.50, 0.68, 0.37 in r²SCAN+rVV10, roughly, and 0.00, 0.05, 0.05, 0.08 on PET-MAD."}}, "r²SCAN+rVV10_structure": {"formula": "O32Zr8Hf8Mo20N16", "cell_A": [[0.002, 5.035, 0.0], [-5.245, 0.0, 0.0], [0.652, -0.983, 34.712]], "atoms_x_y_z_A": "N -2.96 1.30 -7.33; N -0.34 1.30 -7.32; N -1.64 3.82 -7.16; N -4.27 3.81 -7.15; Mo -0.33 4.82 -5.81; Mo -2.94 4.82 -5.80; Mo -1.66 2.11 -5.80; Mo -4.27 2.11 -5.79; N -0.33 3.10 -4.40; N -2.95 3.13 -4.35; N -1.65 0.60 -4.24; N -4.27 0.59 -4.24; Mo -0.34 4.67 -2.93; Mo -1.64 2.25 -2.91; Mo -4.25 2.24 -2.90; Mo -2.97 4.66 -2.88; O -1.61 3.82 -1.36; O -4.28 3.73 -1.34; Zr -2.80 2.60 -0.01; Hf -0.17 4.94 0.01; O -1.89 0.91 0.64; O -4.52 1.59 0.67; O -3.87 4.01 1.20; O -1.22 3.55 1.20; Hf -5.07 2.61 2.50; Zr -2.44 4.96 2.51; O -3.29 1.66 3.14; O -0.66 0.90 3.16; O -1.36 3.57 3.73; O -4.01 3.99 3.74; Hf -0.16 4.94 5.03; Zr -2.78 2.61 5.04; O -1.93 0.86 5.64; O -4.56 1.63 5.67; O -3.86 3.99 6.27; O -1.22 3.56 6.27; Hf -5.06 2.62 7.55; Zr -2.44 4.95 7.56; O -3.28 1.66 8.16; O -0.65 0.89 8.18; O -4.00 3.99 8.80; O -1.35 3.57 8.80; Hf -0.15 4.94 10.07; Zr -2.78 2.60 10.08; O -1.94 0.85 10.67; O -4.57 1.65 10.69; O -3.86 4.00 11.32; O -1.22 3.56 11.32; Hf -5.05 2.62 12.58; Zr -2.43 4.95 12.60; O -3.25 1.69 13.14; O -0.61 0.85 13.17; O -1.33 3.54 13.85; O -3.98 4.00 13.86; Hf -0.17 4.94 15.09; Zr -2.79 2.60 15.10; O -1.98 0.82 15.57; O -4.60 1.67 15.62; O -3.93 4.01 16.43; O -1.28 3.54 16.43; Hf -5.04 2.64 17.59; Zr -2.43 4.92 17.63; O -0.85 1.04 18.08; O -3.48 1.50 18.09; Mo -0.96 1.22 20.16; Mo -3.59 1.29 20.19; Mo -2.33 3.74 20.25; Mo -4.91 3.76 20.27; N -2.30 0.33 21.56; N -4.92 0.37 21.58; N -0.98 2.79 21.65; N -3.62 2.81 21.68; Mo -2.30 3.82 23.11; Mo -1.00 1.16 23.11; Mo -3.62 1.15 23.12; Mo -4.92 3.82 23.12; N -2.30 2.14 24.48; N -4.93 2.14 24.48; N -3.61 4.65 24.62; N -0.99 4.65 24.63; Mo -2.31 3.63 26.01; Mo -3.61 1.32 26.01; Mo -0.99 1.33 26.01; Mo -4.93 3.63 26.02"}}, "run_times": ["r²SCAN+rVV10 relaxation of the film's bulk crystal in VASP (12 atoms): 974 s on 32 vCPUs (AMD EPYC).", "r²SCAN+rVV10, PBEsol, LDA, RPBE, TASK band edges of the film's bulk crystal in VASP (12 atoms): 110 s on 32 vCPUs (AMD EPYC).", "HSE06 band edges of the film's bulk crystal in VASP (12 atoms): 2,856 s on 32 vCPUs (AMD EPYC).", "r²SCAN+rVV10 Berry phases and PBEsol optical permittivity of the film's bulk crystal in VASP (12 atoms): 1,084 s on 32 vCPUs (AMD EPYC).", "r²SCAN+rVV10 relaxation of an electrode's bulk crystal in VASP (4 atoms): 337 s on 16 vCPUs (Intel Xeon).", "search for an interface's structure with the learned potential PET-MAD, 2 runs (60 atoms): 251 to 367 s each on 32 vCPUs (AMD EPYC).", "first relaxation of a capacitor with the learned potential PET-MAD, 8 runs (72 to 84 atoms): 15 to 73 s each on 8 vCPUs (AMD EPYC, Intel Xeon).", "r²SCAN+rVV10 relaxation of a capacitor in VASP, with steps from PET-MAD, 8 runs (72 to 84 atoms): 937 to 1,983 s each on 32 vCPUs (AMD EPYC, Intel Xeon).", "r²SCAN+rVV10 single point of a capacitor in VASP, with Bader charges by critic2 (84 atoms): 482 s on 32 vCPUs (AMD EPYC).", "PBEsol, LDA, RPBE single points of a capacitor in VASP (84 atoms): 1,049 s on 32 vCPUs (Intel Xeon).", "PBEsol single point of a capacitor in VASP (84 atoms): 724 s on 32 vCPUs (AMD EPYC).", "r²SCAN+rVV10 single point of a capacitor with spin in VASP (84 atoms): 1,704 s on 32 vCPUs (AMD EPYC).", "TASK single point of a capacitor in VASP (84 atoms): 585 s on 32 vCPUs (AMD EPYC).", "r²SCAN+rVV10 band edges and Berry phase of a crystal that repeats the film's middle in VASP (12 atoms): 87 s on 32 vCPUs (Intel Xeon)."]}